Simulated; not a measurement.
{"property": "adsorption energy beyond DFT", "adsorbate": "H2S", "adsorbate_name": "hydrogen sulfide", "adsorbate_formula": "H2S", "surface": "bare Pd(111)", "series": ["Adsorption of the hydrides of Si, P, S and Cl on bare Pd(111), changing the element", "Adsorption of H2S on the close-packed faces of bare metals, changing the metal"], "definition": "The energy of the slab with one adsorbate, less those of the relaxed clean slab and the free adsorbate, so that a negative one means binding. It has no zero-point, thermal or spin–orbit term.", "slab": "The slab was cut from the bulk crystal, with 4 atomic layers. The lowest 2 are held at the bulk's places. Its cell has 64 Pd, and one adsorbate on one side, which is 0.95 per nm².", "structures": "A value beyond DFT is from single points in our DFT code on r²SCAN+rVV10's lattice and structures, and not at its own minimum. The structure with the adsorbate is the lowest found in which it stays whole, from poses that learned potentials proposed. Its S is bonded to 1 Pd of the surface.", "methods": {"RPA": "Exact exchange and the RPA's correlation on PBEsol's orbitals, with PAW, cutoffs of 570 eV for the orbitals and 200 eV for the response, and our DFT code's own corrections for that cutoff and for the mesh. It takes the whole slab, without spin, in a cell 22 Å high, with a shifted 2×2 mesh, and the free adsorbate in a box. The slab has Fermi–Dirac smearing of 0.1 eV.", "the functionals": "Plane-wave PAW DFT in our DFT code, with a dipole correction and Gaussian smearing of 0.2 eV, extrapolated to none. r²SCAN+rVV10 relaxed the slabs at a cutoff of 570 eV with a shifted 2×2 mesh, and their energies are single points with a shifted 3×3 mesh. rev-vdW-DF2, vdW-DF2 and RPBE each relaxed the lowest structure and its references again, with no search of its own (so a looser form may be lower in it) and with the slab scaled to its own lattice, at 510 eV (570 for vdW-DF2). VASP 6.6.1 repeated the main single points at 600 eV, from two starts of the spins and with a free moment. Its slabs had real-space projectors, and each of their starts began with a rough run in RPBE. The free adsorbate is in a box, at Γ with 0.01 eV of smearing. Our DFT code's cutoffs are the middle of a smooth edge, and its single points have its search for lower electronic states. The slab's runs have no spin, though r²SCAN+rVV10 would lower the clean one's free energy at this smearing by 0.43 eV by making it magnetic, which is probably an artefact."}, "known_errors": {"beyond DFT": "Against 16 measured energies of NH₃ and small organic molecules on Cu, Ag, Au and Pt, RPA erred by 0.12 eV (18%) on average, and missed our marks for changes between like cases; r²SCAN+rVV10 erred by 0.22 eV (31%) in the same cases. In tests of convergence alone, a finer mesh or a higher response cutoff moved the RPA by 0.01 eV (1%) on average.", "the functionals": "Against 16 measured energies of NH₃ and small organic molecules on Cu, Ag, Au and Pt, r²SCAN+rVV10 failed our check. It missed them by 0.22 eV on average (31% of their mean), always binding too strongly, and changes between like cases by 0.22 eV (42%). The other methods' errors in the energies were 11% in rev-vdW-DF2, 34% in vdW-DF2 and 55% in RPBE (4 cases). Against the RPA on its own structures, on Cu, Ru, Mo and TiN, r²SCAN+rVV10 bound molecules more strongly by 0.42 eV on average (44%, in 38 cases), and atoms and radicals by 0.45 eV (12%, in 17). rev-vdW-DF2 did so by 21% and 13%. In 70 random cases, two searches that were at least as thorough as this one differed by over 0.05 eV in five (by up to 1.2 eV, or about 50%), and in a sixth only one of them found a minimum with the molecule whole. So a lower structure is missed in a few per cent or more. In 25 cases, 1.3 to 2 times the area moved the energy by 0.02 eV on average (1%), and 0.19 at most. On ten metallic faces two more held layers moved CO's and O's energies by 0.06 eV on average (2%), and by 0.13 at most."}, "doubts": ["Some of these results are doubtful; see the notes after them."], "adsorption_energy_eV": {"RPA": -0.8, "r²SCAN+rVV10": -1.09, "rev-vdW-DF2": -0.96, "vdW-DF2": -0.63, "RPBE": -0.4}, "agreement": "All the methods agree on the sign.", "structure": {"about": "In Å, from the slab's nearest atom, with z along the outward normal.", "cell_ang": [[11.004, 0.0, 0.0], [-5.502, 9.529, 0.0], [0.0, 0.0, 24.0]], "adsorbate": ["S -0.03 0.00 2.29", "H -0.14 -1.33 2.56", "H -1.35 0.20 2.55"], "nearest_atoms_of_the_slab": ["Pd 0.00 0.00 0.00", "Pd -2.77 0.00 -0.09", "Pd -1.38 -2.40 -0.09", "Pd 1.39 -2.40 -0.09", "Pd -1.38 2.40 -0.09", "Pd 1.39 2.40 -0.09", "Pd 2.78 0.00 -0.09", "Pd 0.01 -4.77 -0.08", "Pd -4.12 2.39 -0.08", "Pd -4.12 -2.38 -0.09"]}, "notes_on_the_results": {"doubts": ["In VASP, the slab with the adsorbate may be in another magnetic state, with a net 24.2 μB against our DFT code's 0.0.", "In VASP, the clean slab may be in another magnetic state, with a net 24.7 μB against our DFT code's 0.0."]}, "run_times": ["the RPA on PBEsol's orbitals, in our DFT code, 2 runs (64 to 67 atoms): 183 to 187 s each on one H100.", "the RPA on PBEsol's orbitals, in our DFT code (3 atoms): 19 s on one H200."]}